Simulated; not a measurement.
{"formula": "Zr3O", "space_group": "R-3c", "property": "core-level binding energy in X-ray photoemission", "of": {"line": "O 1s"}, "method": {"name": "HSE06 without the valence electrons' spin–orbit coupling, with a core electron lifted to the Fermi level on one atom in a supercell of 32 atoms, and the valence electrons relaxed (ΔSCF)", "program": "dft", "known_error": "In our tests without moments, this calculation in HSE06 missed 25 measured lines of B to Ti by 0.45 eV on average, mostly on the low side."}, "notes": ["The energies are the calculation's own, with no measured line to set their scale. In the supercell, the DFT code's search for a lower state of the electrons was off. Satellites, vibrations and surfaces are left out."], "structure": {"cell": {"a": 5.656, "c": 15.583}, "sites": [["Zr", "18e", 0.3418, 0, 0.25], ["O", "6b", 0, 0, 0]], "relaxed_in": "r²SCAN", "starting_structure": "a measured one from the Crystallography Open Database"}, "values": {"binding_energy_from_the_fermi_level_eV": 531.18, "counted_from": "the Fermi level"}, "ground_state": {"method": "r²SCAN", "program": "dft", "energy_above_hull_meV_per_atom": 0, "magnetic_order": "none"}, "notes_on_the_results": {"notes": ["The same calculation in plain r²SCAN gives 531.74 eV. Part of that difference is the core's own, and alike in all of the element's crystals."]}, "run_times": {"this_property": ["HSE06 single point (8 atoms, 200 k-points): 54 s on 16 vCPUs (AMD EPYC).", "HSE06 ΔSCF core-level binding energy from a ground state and a spin-polarised core-hole run (32 atoms, 50 k-points): 13 min on 32 vCPUs (AMD EPYC).", "r²SCAN single point (8 atoms, 200 k-points): 6 s on 4 vCPUs (AMD EPYC).", "r²SCAN ΔSCF core-level binding energy from a ground state and a spin-polarised core-hole run (32 atoms, 50 k-points): 32 s on 16 vCPUs (AMD EPYC).", "Together these used 7.2 vCPU-hours."]}}